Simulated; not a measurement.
{"formula": "Mg6CdZnO8", "space_group": "P4/mmm", "property": "doping limits", "method": {"name": "r²SCAN supercells of the charged native defects, at one k-point, corrected for their size, and set against HSE06's band edges", "program": "VASP 6.6.1, with our DFT code for the band edges and the permittivity, and pydefect 0.10.1 for the correction", "known_error": "Where two crystals' limits differed by 0.75 eV or more, the one with the lower value had reached the higher measured carrier density in 26 of 26 p-type pairs, mostly against three oxides, and 36 of 47 n-type ones, and in wide gaps the limits can be too hopeful by 0.7 eV or more."}, "notes": ["A limit is the Fermi level at which the first of these native defects costs nothing, and says nothing of whether a dopant dissolves or is shallow.", "The remaining notes are on the crystal's structure and ground state.", "The gap of an oxide of Zn, Cd, In or tetravalent Sn in r²SCAN is often half the real one."], "caution": "Some of these results are doubtful; see the notes after them.", "structure": {"cell": {"a": 4.32, "c": 8.57}, "sites": [["Mg", "1a", 0, 0, 0], ["Mg", "1b", 0, 0, 0.5], ["Mg", "4i", 0, 0.5, 0.2565], ["Cd", "1c", 0.5, 0.5, 0], ["Zn", "1d", 0.5, 0.5, 0.5], ["O", "2e", 0, 0.5, 0.5], ["O", "2f", 0, 0.5, 0], ["O", "2g", 0, 0, 0.25], ["O", "2h", 0.5, 0.5, 0.2651]], "relaxed_in": "r²SCAN", "starting_structure": "a calculated one from the Materials Project"}, "values": {"host_band_gap_eV": 2.96, "p_type_limit_above_valence_band_eV": -0.76, "n_type_limit_below_conduction_band_eV": 1.15, "growth_for_these_limits": "the best for each doping"}, "ground_state": {"method": "r²SCAN", "program": "our DFT code", "energy_above_hull_meV_per_atom": 79, "magnetic_order": "none"}, "notes_on_the_results": {"notes": ["The limits are from vacancies of Mg, Cd, Zn and O; interstitial Mg, Cd, Zn and O; the antisites O on Mg, O on Cd, O on Zn, Mg on O, Cd on O and Zn on O. Of the sites of O, only three were calculated. Net charges are in brackets, with any spin. With its electrons paired, each is taken at its usual charges, or, if it has none, at growing charges of both signs, up to one that is too great for it, and beyond 4 only as far as its ions' full charges lead. Unpaired electrons are tried where one of those states has a level for them. A listed state needn't be the defect's stable one anywhere in the gap, and at a high charge may include carriers that the host traps beside it. The supercell has 80 atoms, and its images lie 9.6 Å apart. There, at one mean-value k-point, away from Γ, VASP relaxed 135 defect structures with PBEsol, and then, with r²SCAN, each defect's best at each charge that it held. A relaxation stops, often at its first step in the second functional, once it is predicted to gain under 4 meV more in the first or 8 meV in the second, and that gain is counted. One that runs out of steps may have up to 50 meV left. The size correction (after Kumagai and Oba) uses a static permittivity of 12.9 to 15.3 by axis.", "Aligned by the mean electrostatic potential, HSE06's valence-band top lies 0.78 eV below r²SCAN's, and its conduction-band bottom 0.14 eV above r²SCAN's, whose gap is 2.04 eV with the supercell's settings. The chemical potentials are bounded by the crystal's competing phases, calculated in our DFT code with r²SCAN at 0 K, and by O₂ at 1000 K and 1 bar, with free energies from CODATA and the NIST-JANAF tables. Any lower form of its own formula is ignored. These energies put the crystal 79 meV per atom above its competing phases of other formulas, so it is taken as level with them, which narrows the chemical potentials' range or fixes them. No growth is in equilibrium with so unstable a crystal. Its own atoms' chemical potentials are on average 0.08 eV higher than those that are used, and one element's may be many times that, which could shift a limit either way.", "p-type limit: −0.76 eV, counted from the valence-band top into the gap, and so inside the band. Only with the Fermi level there would the O vacancy (2+) cost nothing. In a gap this wide, the error in that edge leaves it open whether p-type doping is hindered. This is with chemical potentials, counted from the elements at 0 K, of −4.85 eV for Mg, −1.41 eV for Cd, −2.17 eV for Zn and −1.10 eV for O, in equilibrium with O₂ gas at 1000 K and 1 bar, solid CdO from the Materials Project, solid MgO from the Materials Project and solid ZnO from the Materials Project.", "In that growth, with the Fermi level at the valence-band top, the formation energies, in the order in which the donors would pin it, are 1.51 eV for the O vacancy (2+), 8.30 eV for Zn on O (4+), 2.16 eV for the O vacancy (+, spin 1/2), 8.68 eV for Mg on O (4+), 4.69 eV for interstitial Zn (2+), 7.67 eV for Zn on O (3+, spin 1/2), 5.70 eV for interstitial Mg (2+), 6.14 eV for interstitial Cd (2+), 9.53 eV for Mg on O (3+, spin 1/2), 7.50 eV for Zn on O (2+), 7.83 eV for Cd on O (2+), 7.98 eV for Mg on O (2+), 7.76 eV for interstitial Zn (+, spin 1/2), 8.93 eV for interstitial Cd (+, spin 1/2), 9.96 eV for Zn on O (+, spin 1/2) and 10.69 eV for Cd on O (+, spin 1/2). Where a defect costs more at a greater charge, by these energies it never takes that charge with the Fermi level in the gap. Around the O vacancy (2+), its 4 nearest Mg (at first 2.16 to 2.20 Å away) move about 0.25 Å outwards, and its 2 nearest Cd (at first 2.16 Å away) move about 0.15 Å inwards.", "n-type limit: 1.15 eV, counted from the conduction-band bottom into the gap. With the Fermi level there, the Cd vacancy (2−) costs nothing. This is with chemical potentials, counted from the elements at 0 K, of −3.43 eV for Mg, 0.00 eV for Cd, −0.76 eV for Zn and −2.51 eV for O, in equilibrium with elemental Cd, solid CdO from the Materials Project, solid MgO from the Materials Project and solid ZnO from the Materials Project.", "In that growth, with the Fermi level at the conduction-band bottom, the formation energies, in the order in which the acceptors would pin it, are −2.29 eV for the Cd vacancy (2−), −2.28 eV for the Mg vacancy (2−), −1.28 eV for the Zn vacancy (2−), 1.13 eV for O on Mg (4−), 1.48 eV for O on Mg (3−, spin 1/2), 2.71 eV for O on Cd (4−), 2.82 eV for O on Zn (4−), 1.61 eV for O on Mg (2−), 2.72 eV for O on Cd (3−, spin 1/2), 3.12 eV for O on Zn (3−, spin 1/2), 2.68 eV for interstitial O (2−), 2.72 eV for O on Cd (2−), 2.93 eV for O on Zn (2−), 3.20 eV for interstitial O (−, spin 1/2), 13.42 eV for Zn on O (4−), 15.24 eV for Cd on O (4−), 10.55 eV for Zn on O (2−, spin 1), 12.31 eV for Cd on O (2−, spin 1), 10.06 eV for Zn on O (−, spin 1/2) and 11.48 eV for Cd on O (−, spin 1/2). Where a defect costs more at a greater charge, by these energies it never takes that charge with the Fermi level in the gap. For a lower form of O on Cd (4−) there is only a rough estimate from PBEsol, by which it would pin the Fermi level later. Around the Cd vacancy (2−), its 6 nearest O (at first 2.16 to 2.27 Å away) move by under 0.05 Å on average.", "HSE06 often falls short in a gap this wide. DD-RSH-CAM, a hybrid whose exact exchange follows the crystal's screening in r²SCAN, puts the band edges 4.6 eV apart, by our DFT code and without spin–orbit coupling. In oxides that is often 0.5 eV or more too wide. With its edges in place of HSE06's, the same defects would give a p-type limit of 0.49 eV and an n-type limit of 1.53 eV. In our tests on four oxides and nitrides, published n-type limits lay within about 0.2 eV of DD-RSH-CAM's, and three p-type ones between the two hybrids'.", "O on Mg (2+), O on Mg (+), O on Cd (2+), O on Cd (+), O on Zn (2+), O on Zn (+), Cd on O (4+) and Cd on O (3+) are left out, since each doesn't hold that charge here, and takes electrons from the valence band or from distant atoms. Mg on O (2−), Mg on O (−), Cd on O (3−) and Zn on O (3−) are left out, since each doesn't hold that charge here, and gives electrons to the conduction band or to distant atoms. Whether a defect holds a charge was tested only in PBEsol or r²SCAN, so a state that is left out might be held with the Fermi level between r²SCAN's band edge and HSE06's. The p-type limit lies beyond r²SCAN's own band edge, so such a state could pin the Fermi level sooner. A hole or an electron in a wide orbital that is made of a band's own states is taken to move with that band's edge from r²SCAN to HSE06. The formation energies above include that change, which is 0.14 eV for interstitial Zn (+, spin 1/2). Far inside a band, a charge state that wasn't calculated can form first. So may one that the defect doesn't hold at the band's edge. Such a limit can therefore be too hopeful, by up to about 1 eV.", "Another form of this crystal is 1 meV per atom lower, so this one may be unstable to a distortion that this supercell can't hold."]}, "run_times": {"this_property": ["Our DFT code, r²SCAN single point (16 atoms, 64 k-points): 8 s on 4 vCPUs (Intel Xeon).", "Our DFT code, HSE06 single point (16 atoms, 64 k-points): 21 s on 16 vCPUs (Intel Xeon).", "Our DFT code, r²SCAN single point with band energies (16 atoms, 128 k-points, bands at 4 k-points): 10 s on 4 vCPUs (Intel Xeon).", "Our DFT code, r²SCAN DFPT Γ-point phonons, permittivity and Born charges with their ground state (16 atoms, 64 k-points, further k-points of its own for the field's response): 37 s on 16 vCPUs (AMD EPYC).", "pydefect, finite-size charge corrections, 173 runs: 2 to 5 s each on 4 vCPUs (AMD EPYC), summing to 7.9 min.", "Our DFT code, r²SCAN DFPT permittivity and Born charges with their ground state (16 atoms, 64 k-points, further k-points of its own for the field's response): 20 s on 16 vCPUs (AMD EPYC).", "Our DFT code, RPA@r²SCAN dielectric matrix at one q-point with its ground state (16 atoms, 4 k-points, 667 empty bands, 150 eV screening cutoff): 23 s on 16 vCPUs (Intel Xeon).", "Our DFT code, DD-RSH-CAM single point (16 atoms, 64 k-points): 66 s on 16 vCPUs (Intel Xeon).", "Its runs, timed or not, include those on the perfect crystal, and any on an element, but not those behind its hull of competing phases."]}}